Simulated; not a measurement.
{"formula": "SiAs", "space_group": "C2/m", "property": "point defect", "of": {"defect": "Si vacancy", "site": ["Si", "4i", 0.368, 0, 0.5853]}, "method": {"name": "HSE06 supercell at one k-point, with the atoms held where r²SCAN+rVV10 left them after a search in PBEsol, and corrected for its size", "program": "VASP 6.6.1, with our DFT code for the band gap and the permittivities, and pydefect 0.10.1 for the correction", "known_error": "This sort of defect wasn't checked systematically, but donors' levels deeper than 0.1 eV were 0.3 eV from measured ones on average, and anion vacancies' 0.5 eV."}, "notes": ["Charges from +2 to −4 were calculated, in a supercell of 48 atoms whose images lie 9.8 Å apart. There, at one mean-value k-point, away from Γ, VASP relaxed 27 defect structures with PBEsol, and then, with r²SCAN+rVV10, the best at each charge that the defect held. A relaxation stops, often at its first step in the second functional, once it is predicted to gain under 4 meV more in the first or 8 meV in the second, and that gain is counted. One that runs out of steps may have up to 50 meV left. The size correction (after Kumagai and Oba) uses a static permittivity of 7.7 to 11.7 by axis. Of three sites it is on the one that is lowest at a charge of 0, by 0.22 and 1.03 eV in PBEsol. Its other charges were started only there, and on another site its levels may differ.", "The remaining notes are on the crystal's structure and ground state.", "The gap in r²SCAN+rVV10 is typically 20 to 30% too narrow, by our tests."], "caution": "Some of these results are doubtful; see the notes after them.", "structure": {"cell": {"a": 16.235, "b": 3.67, "c": 9.63, "beta": 107.04}, "sites": [["Si", "4i", 0.0665, 0, 0.0901], ["Si", "4i", 0.2629, 0, 0.7063], ["Si", "4i", 0.368, 0, 0.5853], ["As", "4i", 0.0383, 0, 0.322], ["As", "4i", 0.3342, 0, 0.3282], ["As", "4i", 0.3496, 0, 0.9524]], "relaxed_in": "r²SCAN+rVV10", "starting_structure": "a calculated one from the Open Quantum Materials Database"}, "values": {"host_band_gap_eV": 1.52, "stable_charges": [0, -1, -2], "further_charges_may_be_stable": true, "transition_levels": [{"charges": "0/-1", "above_valence_band_eV": 0.77, "below_conduction_band_eV": 0.76}, {"charges": "-1/-2", "above_valence_band_eV": 0.86, "below_conduction_band_eV": 0.66}]}, "ground_state": {"method": "r²SCAN+rVV10", "program": "our DFT code", "energy_above_hull_meV_per_atom": 0, "magnetic_order": "none"}, "notes_on_the_results": {"notes": ["VASP then ran HSE06 on four of the defect's structures and on the perfect cell, with the atoms held. Those are the states that were stable in r²SCAN or might become so, and the hybrid hasn't tested any other charge. The valence-band top is the perfect cell's highest level, moved by r²SCAN's step from its k-point to the true top, and the gap of 1.5 eV is HSE06's by our DFT code.", "As the Fermi level rises through the gap, the defect's charge goes from 0 to −1, then −2. (0/−1) lies 0.77 eV above the valence-band top and 0.76 eV below the conduction-band bottom. (−1/−2) lies 0.86 eV above the valence-band top and 0.66 eV below the conduction-band bottom. No positive state was found to be stable in the gap (though the crossing (+1/0) lies only 0.32 eV inside the valence band).", "Counting from the valence-band top, the study from r²SCAN+rVV10's energies, in the same gap, has (0/−1) at 0.61 eV; (−1/−2) at 0.79 eV.", "At a charge of 0, one As atom nearby moves 2.2 Å, into the empty site, and then has 1 Si at 2.40 Å and 2 As at 2.45 to 2.48 Å. At a charge of −1, with one unpaired electron and 59% of the atoms' spin on one As, its nearest Si (at first 2.33 Å away) moves about 0.75 Å inwards, and its 3 nearest As (at first 2.38 Å away) move by up to 0.1 Å outwards and 0.7 Å inwards. At a charge of −2, one Si atom nearby moves 1.1 Å, to lie between two empty sites, and then has 6 As at 2.54 to 2.70 Å.", "At a charge of 0 it has in effect become As on Si's site beside a vacancy of As. No barrier to that change was calculated, so a plain vacancy may persist, with other levels. Only the nearest neighbours are listed, so longer bonds may be left out.", "The study in r²SCAN has these doubts, which the hybrid hasn't tested. Two or more of the vacancy's holes can bond the anions around it in many ways, and the search began from few of those. In our tests on cations' vacancies a wider one lowered some states by over 1 eV, and changed the stable charges of 25 of 38, mostly by adding a positive one low in the gap. So at the charges that hold that many holes the energy may be too high, and a stable charge or a level may be missing or wrong.", "The charge −1 is stable by only 0.04 eV, which is within this method's error, so it may not be stable at all."]}, "run_times": {"this_property": ["Our DFT code, r²SCAN single point, 2 runs (12 atoms): 6 s (36 k-points) and 26 s (144 k-points) on 4 vCPUs (Intel Xeon).", "Our DFT code, r²SCAN single point with band energies, 5 runs (12 atoms): from 7 s (36 k-points, bands at 15 k-points) to 22 s (36 k-points, bands at 90 k-points) on 4 vCPUs, summing to 61 s.", "Our DFT code, HSE06 single point with band energies (12 atoms, 60 k-points, bands at 4 k-points): 1.9 min on 16 vCPUs (AMD EPYC).", "Our DFT code, r²SCAN DFPT Γ-point phonons, permittivity and Born charges with their ground state (12 atoms, 96 k-points, further k-points of its own for the field's response): 77 s on 16 vCPUs (AMD EPYC).", "pydefect, finite-size charge corrections, 29 runs: 2 to 3 s each on 4 vCPUs (AMD EPYC), summing to 67 s.", "Its runs, timed or not, include those on the perfect crystal, and the semilocal search for the defect's structures."]}}